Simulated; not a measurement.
{"formula": "Cd2As3I", "space_group": "C2/c", "property": "Seebeck coefficient against doping and temperature", "of": {"carriers": "electrons"}, "method": {"name": "Boltzmann equation at a constant relaxation time, on HSE06's bands with spin–orbit coupling, as our own script fitted them to its levels and r²SCAN's", "program": "The DFT code and BoltzTraP2 26.3.1", "known_error": "In our only tests with gaps over 1 eV in r²SCAN, on three oxides and TiCoSb, whose gaps reach 2.2 eV, it fell short of all 14 measured coefficients, typically by a third."}, "notes": ["BoltzTraP2 interpolated the bands from 482 k-points that symmetry leaves distinct, and misses further points near the edges by about 1 meV.", "Each mass is that of one parabolic band with as many electrons and the same conductivity or Seebeck coefficient.", "The values without an axis are for grains of all orientations side by side. In so low a symmetry the axes are the conductivity's principal ones, which are found anew at each doping and temperature.", "While one sign of carrier conducts, the coefficient depends on how the relaxation time changes with energy, and not on its length. The second set of values has scattering in proportion to the density of states, which in doped crystals missed measurements by more, nearly always falling short, and sometimes had the wrong sign.", "Doping only moves the Fermi level in the static crystal's bands, which is crude at 10²¹ per cm³. Phonon drag and polarons are left out, and whether the crystal can be so doped or so heated isn't calculated.", "The remaining notes are on the crystal's structure and ground state.", "The gap in r²SCAN+rVV10 is typically 20 to 30% too narrow, by our tests."], "values": {"net_doping_per_cm3": [1e+18, 1e+19, 1e+20, 1e+21], "seebeck_coefficient_microvolt_per_K": {"300 K": [-394, -205, -71, -24], "600 K": [-495, -300, -136, -47], "900 K": [-562, -366, -188, -68]}, "seebeck_coefficient_with_scattering_by_density_of_states_microvolt_per_K": {"300 K": [-342, -157, -34, 8], "600 K": [-430, -237, -74, 7], "900 K": [-485, -289, -111, 1]}, "seebeck_coefficient_by_axis_microvolt_per_K": {"best conducting": {"300 K": [-394, -205, -70, -18], "600 K": [-493, -298, -133, -38], "900 K": [-557, -361, -182, -62]}, "second": {"300 K": [-395, -205, -69, -36], "600 K": [-491, -296, -128, -65], "900 K": [-551, -355, -174, -86]}, "third": {"300 K": [-393, -204, -79, -19], "600 K": [-508, -315, -163, -38], "900 K": [-594, -399, -225, -57]}}, "conductivity_over_relaxation_time_1e18_per_ohm_m_s": {"300 K": [0.1, 1.0, 9.1, 64], "600 K": [0.095, 0.94, 8.8, 61], "900 K": [0.088, 0.88, 8.3, 58]}, "conductivity_over_relaxation_time_by_axis_1e18_per_ohm_m_s": {"best conducting": {"300 K": [0.14, 1.4, 12, 77], "600 K": [0.13, 1.3, 12, 73], "900 K": [0.12, 1.2, 11, 69]}, "second": {"300 K": [0.12, 1.2, 11, 60], "600 K": [0.11, 1.1, 9.9, 57], "900 K": [0.098, 0.97, 8.9, 54]}, "third": {"300 K": [0.049, 0.48, 4.3, 55], "600 K": [0.047, 0.46, 4.7, 53], "900 K": [0.048, 0.48, 5.0, 50]}}, "undoped_seebeck_coefficient_microvolt_per_K": {"900 K": -484}, "undoped_seebeck_coefficient_with_scattering_by_density_of_states_microvolt_per_K": {"900 K": -766}, "undoped_seebeck_coefficient_by_axis_microvolt_per_K": {"best conducting": {"900 K": -446}, "second": {"900 K": -691}, "third": {"900 K": -255}}, "undoped_conductivity_over_relaxation_time_1e18_per_ohm_m_s": {"900 K": 0.0012}, "undoped_conductivity_over_relaxation_time_by_axis_1e18_per_ohm_m_s": {"best conducting": {"900 K": 0.0017}, "second": {"900 K": 0.0012}, "third": {"900 K": 0.00081}}, "undoped_carriers_of_each_sign_per_cm3": {"900 K": 1.1e+16}, "fermi_level_above_the_conduction_band_bottom_eV": {"300 K": [-0.05, 0.01, 0.15, 0.49], "600 K": [-0.17, -0.04, 0.13, 0.47], "900 K": [-0.3, -0.12, 0.09, 0.45]}, "conductivity_mass_in_electron_masses": {"300 K": [0.28, 0.28, 0.31, 0.44], "600 K": [0.3, 0.3, 0.32, 0.46], "900 K": [0.32, 0.32, 0.34, 0.49]}, "seebeck_mass_in_electron_masses": {"300 K": [0.46, 0.47, 0.53, 0.8], "600 K": [0.5, 0.51, 0.58, 0.78], "900 K": [0.57, 0.57, 0.62, 0.78]}, "highest_power_factor_over_relaxation_time_1e10_W_per_m_K2_s": {"300 K": 5.3, "600 K": 18, "900 K": 34}, "doping_at_that_power_factor_per_cm3": {"300 K": 3e+20, "600 K": 3e+20, "900 K": 3e+20}, "seebeck_coefficient_at_that_power_factor_microvolt_per_K": {"300 K": -49, "600 K": -88, "900 K": -118}, "with_a_coefficient_of_at_least_100_microvolt_per_K": {"highest_power_factor_over_relaxation_time_1e10_W_per_m_K2_s": {"300 K": 4.8, "600 K": 18}, "doping_at_that_power_factor_per_cm3": {"300 K": 3e+19, "600 K": 2e+20}, "seebeck_coefficient_at_that_power_factor_microvolt_per_K": {"300 K": -127, "600 K": -100}}, "gap_of_these_bands_eV": 1.44}, "structure": {"cell": {"a": 8.469, "b": 9.619, "c": 7.98, "beta": 100.77}, "sites": [["Cd", "8f", 0.2452, 0.1444, 0.2917], ["As", "4e", 0, 0.7903, 0.25], ["As", "8f", 0.1242, 0.0476, 0.9703], ["I", "4e", 0, 0.3733, 0.25]], "relaxed_in": "r²SCAN+rVV10", "starting_structure": "a measured one from the Crystallography Open Database"}, "ground_state": {"method": "r²SCAN+rVV10", "program": "dft", "energy_above_hull_meV_per_atom": 0, "magnetic_order": "none"}, "notes_on_the_results": {"notes": ["The bands are r²SCAN's, corrected by a fit to HSE06's own levels at 38 k-points. Near the edges the fit misses a point that is left out of it by about 2 meV, on average.", "The bands have a gap of 1.44 eV, against a gap of 1.12 eV in r²SCAN with spin–orbit coupling.", "Within 0.3 eV of their bottom, the conduction bands have minima at a point near k = (0, 0.5, 0) (2 valleys) and at a point near k = (0.43, 0, 0.27) (2 valleys, 0.20 eV higher). Here k is in the reciprocal axes of the conventional cell. Valleys with a barrier of under 15 meV between them count as one.", "The undoped values hang on the gap, and the coefficient above all on the assumption that electrons and holes have the same relaxation time. At 900 K they hold only for a perfect crystal, since a real one's defects can outnumber so few carriers. At 300 and 600 K the gap is too wide for the sums to give them.", "The highest power factor is sought among the dopings of 10¹⁷ to 10²¹ per cm³ that give the coefficient the carriers' own sign, and leave the Fermi level within 0.5 eV of the gap. At 300 and 600 K its coefficient is under 100 μV/K in size, so the carriers' own conduction of heat would leave a poor thermoelectric."]}, "run_times": {"this_property": ["r²SCAN single point, 2 runs (12 atoms): 10 s (32 k-points) and 28 s (147 k-points) on 4 vCPUs (AMD EPYC).", "r²SCAN single point with band energies, 3 runs (12 atoms, 32 k-points): from 7 s (bands at 54 k-points) to 16 s (bands at 86 k-points) on 16 vCPUs (AMD EPYC), summing to 33 s.", "r²SCAN+SOC single point with band energies, 10 runs (12 atoms, 32 k-points): from 10 s (bands at 13 k-points) to 74 s (bands at 65 k-points) on 16 vCPUs, summing to 6.5 min.", "Gaussian-process model of a hybrid's correction to the bands, 3 runs: 1 to 2 s each on 4 vCPUs (Intel Xeon), summing to 5 s.", "HSE06+SOC single point with band energies, 5 runs (12 atoms, 18 k-points, bands at 6 k-points, light settings): 51 s to 2.1 min each on 32 vCPUs, summing to 7.5 min.", "BoltzTraP2, band interpolation and Boltzmann transport (12 atoms, 8 bands, 482 irreducible k-points): 4 s on 4 vCPUs (Intel Xeon).", "BoltzTraP2, band interpolation and search for valleys (12 atoms, 8 bands, 482 irreducible k-points): 3 s on 4 vCPUs (Intel Xeon).", "Together these used 5.9 vCPU-hours."]}}